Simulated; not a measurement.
{"formula": "CuPdP2O7", "space_group": "C2", "property": "orbital make-up of the electronic states", "method": {"name": "r²SCAN+U (U = 3 eV on Cu), with Löwdin's projections of the states", "program": "our DFT code", "known_error": "In our tests on eleven compounds of Cr to Ni, VASP's U, which acts on other orbitals than our DFT code's, gave the d states 1 to 9 points more of the valence edge, in one made the lowest empty state another band's, and moved the d states' centre up by up to 0.4 eV and the anion's p down by up to 0.6 in the five where those were compared, while another choice of orbitals often changes a share by 10 to 60% of itself."}, "notes": ["Our DFT code projects the states on free atoms' orbitals, made orthogonal by Löwdin's method, and our own script averages over energy, so counts and shares are approximate.", "A shell's centre is the mean energy of the middle 80% of its filled states, over all its element's atoms, and its marks are the means around their 10% and 90% points. Its count includes its share of the bonds, so a formally empty shell has one too.", "Energies are from the valence-band top, and states are counted down to −12 eV. A shell may have gaps between its marks, so its centre is a mean and needn't be a level. Weight in a distant band can pull a mark far out, and the centre too.", "The U lowers the filled states of the shell that it acts on and raises the empty ones, so these figures depend on its size.", "The shares of the highest filled and the lowest empty state are means over any states that are degenerate with them. Those within 0.3 eV can differ, since a flatter band nearby can outweigh that state.", "The rest of the states lies in shells that aren't named, such as most elements' outer s, or in no orbital, as between the atoms. Most metals' empty p shells aren't projected on, so their neighbours' counts and shares take in part of that weight.", "The remaining notes are on the crystal's structure and ground state.", "In our tests on ten oxides and oxychlorides of divalent Cu, the gap in r²SCAN with a U missed measured ones by 0.4 eV on average, and was from 1.0 too narrow to 0.4 too wide.", "r²SCAN+U can choose the wrong magnetic order, or give one to a crystal that really has none.", "Where Cu is beyond divalent, the gap and the moments can be false: r²SCAN with a U gave both to LaCuO₃, whose films are paramagnetic metals (Wang et al., arXiv:2504.07369, 2025)."], "caution": "Some of these results are doubtful; see the notes after them.", "values": {"filled_shells": {"Cu 3d": {"electrons_per_atom": 9.1, "centre_eV": -4.22, "lower_mark_eV": -6.5, "upper_mark_eV": -2.4}, "Pd 4d": {"electrons_per_atom": 8.6, "centre_eV": -1.25, "lower_mark_eV": -5.4, "upper_mark_eV": -0.1}, "P 3p": {"electrons_per_atom": 1.1, "centre_eV": -6.73, "lower_mark_eV": -10.6, "upper_mark_eV": -3.0}, "O 2p": {"electrons_per_atom": 5.0, "centre_eV": -4.4, "lower_mark_eV": -8.3, "upper_mark_eV": -1.6}}, "shares_within_0.3_eV_of_the_valence_band_top_percent": {"Pd 4d": 74, "O 2p": 18, "the rest": 7}, "shares_within_0.3_eV_of_the_conduction_band_bottom_percent": {"Cu 3d": 48, "Pd 4d": 22, "O 2p": 20, "P 3p": 1, "the rest": 9}, "shares_of_the_highest_filled_state_percent": {"Pd 4d": 75, "O 2p": 17, "the rest": 7}, "shares_of_the_lowest_empty_state_percent": {"Cu 3d": 53, "Pd 4d": 19, "O 2p": 16, "P 3p": 2, "the rest": 10}}, "structure": {"cell": {"a": 7.323, "b": 8.294, "c": 4.667, "beta": 111.88}, "sites": [["Cu", "2a", 0, 0, 0], ["Pd", "2a", 0, 0.3756, 0], ["P", "4c", 0.1834, 0.6813, 0.4181], ["O", "2b", 0, 0.6311, 0.5], ["O", "4c", 0.1396, 0.1819, 0.2677], ["O", "4c", 0.162, 0.8459, 0.2792], ["O", "4c", 0.2035, 0.546, 0.2124]], "relaxed_in": "r²SCAN+U (U = 3 eV on Cu)", "starting_structure": "a calculated one from the Open Quantum Materials Database"}, "ground_state": {"method": "r²SCAN+U", "program": "our DFT code", "energy_above_hull_meV_per_atom": 36, "magnetic_order": "antiferromagnetic"}, "notes_on_the_results": {"notes": ["What a shell has below the lowest energy that is counted, as in the 2s bands of N, O and F, is left out, so its count can be short. That limit may run through a band here, so the marks and centres of P 3p may depend on it.", "The remaining notes are on the crystal's structure and ground state.", "The crystal's relaxation moved far from the starting structure.", "The crystal lies 36 meV per atom above another structure of this formula, one built by analogy with a form of HgPdP₂O₇, in space group C2/c.", "The electrons with a U may settle in several states, and this is the lowest that a search found in this cell."]}, "run_times": {"this_property": ["Our DFT code, r²SCAN+U single point with density of states (22 atoms, 75 k-points, 847-point k-mesh for the density of states, spin-polarised): 1.8 min on 16 vCPUs (AMD EPYC)."]}}